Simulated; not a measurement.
{"formula": "Mg2InNbO6", "space_group": "R3", "property": "elastic stiffness", "method": {"name": "r²SCAN, from the stresses under strains of about 1% with the atoms relaxed, at 0 K", "program": "dft", "known_error": "In our tests of r²SCAN on semiconductors and insulators without moments, the bulk modulus was typically 6% from the measured one (167 crystals), and the shear modulus 4%, mostly too high (57)."}, "notes": ["The constants are the independent ones, in Voigt's notation, with x along a and y in the plane of a and b.", "The first three moduli are a polycrystal's, as Hill's means of Reuss's and Voigt's bounds, and they give the sound speeds and the Debye temperature. The hydrostatic bulk modulus is a single crystal's, in the limit of zero pressure. The minimum conductivity is Cahill's estimate of what vibrations alone would carry in the same solid fully disordered, at high temperature, and isn't the crystal's.", "An elastically stable crystal can still have unstable vibrations.", "The remaining notes are on the crystal's structure and ground state.", "In a wide-gap oxide of Ti, V, Nb, Ta, Mo or W, the gap in r²SCAN is typically 0 to 15% below the measured edge of absorption, by our tests."], "values": {"bulk_modulus_GPa": 164, "shear_modulus_GPa": 82.2, "young_modulus_GPa": 211, "poisson_ratio": 0.29, "elastically_stable": true, "elastic_constants_GPa": {"C11": 293, "C12": 126, "C13": 96.5, "C33": 263, "C44": 77.6, "C14": 10.4, "C15": -5.5}, "density_g_per_cm3": 5.22, "hydrostatic_bulk_modulus_GPa": 164, "bulk_modulus_bounds_GPa": [164, 165], "shear_modulus_bounds_GPa": [81.2, 83.2], "universal_anisotropy_index": 0.13, "bulk_over_shear_modulus": 2.0, "young_moduli_along_x_y_z_GPa": [223, 223, 218], "linear_compressibilities_along_x_y_z_per_TPa": [1.82, 1.82, 2.47], "longitudinal_sound_speed_km_per_s": 7.24, "transverse_sound_speed_km_per_s": 3.97, "mean_sound_speed_km_per_s": 4.42, "debye_temperature_K": 588, "minimum_lattice_thermal_conductivity_W_per_m_K": 1.7}, "structure": {"cell": {"a": 5.243, "c": 14.12}, "sites": [["Mg", "3a", 0, 0, 0], ["Mg", "3a", 0, 0, 0.4976], ["In", "3a", 0, 0, 0.7128], ["Nb", "3a", 0, 0, 0.207], ["O", "9b", 0.01, 0.7148, 0.1064], ["O", "9b", 0.0275, 0.3426, 0.2678]], "relaxed_in": "r²SCAN", "starting_structure": "a calculated one from the Alexandria database"}, "ground_state": {"method": "r²SCAN", "program": "dft", "energy_above_hull_meV_per_atom": 26, "magnetic_order": "none"}, "run_times": {"this_property": ["r²SCAN relaxation in a fixed cell for the elastic constants, 4 runs (10 atoms, 196 k-points, 5 steps): 18 to 25 s each on 16 vCPUs (AMD EPYC), summing to 86 s."]}}